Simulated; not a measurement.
{"formula": "Sc2O3", "space_group": "Ia-3", "property": "a dopant's or impurity's charge states, levels and formation energy", "of": {"defect": "Ru on Sc's site", "site": ["Sc", "8a", 0, 0, 0]}, "series": ["Guests on Sc's site in Sc2O3 (Ia-3)", "Ru on Sc's site in different crystals"], "results": {"r²SCAN": {"method": {"name": "r²SCAN supercell at one k-point, searched from several starting structures in PBEsol, with more supplied afterwards, corrected for its size, and set against HSE06's band edges", "program": "VASP 6.6.1 for the supercells and the alignment of the band edges, and our DFT code for the host's permittivities, gap in HSE06 and competing phases, with our own scripts for the search, the relaxations and the size correction", "known_error": "As it's run here, against 33 measured levels of 4d and 5d metals on a site (21 in Si or Ge), this method was 0.18 eV off on average, or 14% of the gap (35% at worst), and mostly too high, where guessing mid-gap is 26% off. Any that it didn't find in the gap (5) count as at its edge. That passed our mark. The tests of the method as it's run here weren't blind: the calculation, and our rules for which values count, were refined after results on those cases had been seen, though nothing was fitted to them. Formation energies were checked only for 8 interstitial 3d metals in Si, and were 0.43 eV (16%) from measured ones on average, and mostly too low.", "formation_energies": "They are VASP's, all lowered by 0.04 eV, which is our DFT code's difference from it on single points at a charge of +1, each with its own elements. That is because VASP's PAW files here are lighter. At a charge of +4 the shifted energy still lies about 0.10 eV above our DFT code's."}, "values": {"host_band_gap_in_HSE06_eV": 5.69, "stable_charges": [4, 3, 2, 1, 0, -1, -3], "transition_levels": [{"charges": "+4/+3", "above_valence_band_eV": 0.02, "below_conduction_band_eV": 5.67}, {"charges": "+3/+2", "above_valence_band_eV": 0.17, "below_conduction_band_eV": 5.52}, {"charges": "+2/+1", "above_valence_band_eV": 1.96, "below_conduction_band_eV": 3.73}, {"charges": "+1/0", "above_valence_band_eV": 2.91, "below_conduction_band_eV": 2.78}, {"charges": "0/-1", "above_valence_band_eV": 3.69, "below_conduction_band_eV": 2.0}, {"charges": "-1/-3", "above_valence_band_eV": 5.23, "below_conduction_band_eV": 0.46}], "formation_energy_with_fermi_level_at_valence_band_top_eV": {"+5": -4.05, "+4": -4.28, "+3": -4.25, "+2": -4.08, "0": 0.79, "-1": 4.48, "-2": 9.97, "-3": 14.95, "-4": 20.68, "-5": 26.43}, "formation_energy_with_fermi_level_in_mid_gap_eV": 0.72, "growth_for_these_energies": {"favours_the_defect": "most", "chemical_potentials_from_elements_at_0_K_eV": {"Ru": 0.0, "Sc": -6.96}, "in_equilibrium_with": ["elemental Ru", "solid RuO₂ from the Materials Project"]}, "unpaired_electrons": {"+4": 1, "+3": 2, "+2": 3, "+1": 2, "0": 1, "-1": 0, "-3": 0}, "capture_of_a_carrier": {"charge_before": 0, "captures": "hole", "zero_phonon_line_eV": 2.91, "relaxation_energy_eV": 0.82, "mean_phonon_energy_meV": 74, "huang_rhys_factor": 11.2, "classical_barrier_to_nonradiative_capture_eV": 1.33, "emission_peak_if_radiative_eV": 2.09, "emission_width_at_300_K_eV": 0.61}}, "bader_charges": {"method": "Bader's partition of r²SCAN's density in our DFT code, on VASP's structures and spins, in units of e. They are usually much smaller than formal charges.", "by_the_cell's_charge": {"+4": {"guest": 2.34, "atom_that_it_replaces": 2.1, "nearest_neighbours": [{"element": "O", "count": 6, "mean_charge": -1.11, "in_the_perfect_crystal": -1.4}]}, "+3": {"guest": 2.27, "atom_that_it_replaces": 2.1, "nearest_neighbours": [{"element": "O", "count": 6, "mean_charge": -1.16, "in_the_perfect_crystal": -1.4}]}, "+2": {"guest": 2.16, "atom_that_it_replaces": 2.1, "nearest_neighbours": [{"element": "O", "count": 6, "mean_charge": -1.22, "in_the_perfect_crystal": -1.4}]}, "+1": {"guest": 1.88, "atom_that_it_replaces": 2.1, "nearest_neighbours": [{"element": "O", "count": 6, "mean_charge": -1.27, "in_the_perfect_crystal": -1.4}]}, "0": {"guest": 1.51, "atom_that_it_replaces": 2.1, "nearest_neighbours": [{"element": "O", "count": 6, "mean_charge": -1.3, "in_the_perfect_crystal": -1.4}]}, "−1": {"guest": 1.11, "atom_that_it_replaces": 2.1, "nearest_neighbours": [{"element": "O", "count": 6, "mean_charge": -1.33, "in_the_perfect_crystal": -1.4}]}, "−3": {"guest": 0.2, "atom_that_it_replaces": 2.1, "nearest_neighbours": [{"element": "O", "count": 4, "mean_charge": -1.34, "in_the_perfect_crystal": -1.4}]}}}, "second_code": {"method": "Our DFT code repeated the stable states in r²SCAN as single points on VASP's structures and spins, with its own PAW files and its own energies of the elements. It then searched each for a lower electronic state, with the spin free and the atoms held. The structures, the band edges, any change in a larger supercell and any hydrogen-like estimate are taken from the first calculation, so those aren't checked.", "levels_above_valence_band": {"(+4/+3)": {"VASP_eV": 0.02, "dft_eV": 0.05, "difference_as_percent_of_the_gap": 0.5}, "(+3/+2)": {"VASP_eV": 0.17, "dft_eV": 0.21, "difference_as_percent_of_the_gap": 0.8}, "(+2/+1)": {"VASP_eV": 1.96, "dft_eV": 1.99, "difference_as_percent_of_the_gap": 0.5}, "(+1/0)": {"VASP_eV": 2.91, "dft_eV": 2.94, "difference_as_percent_of_the_gap": 0.4}, "(0/−1)": {"VASP_eV": 3.69, "dft_eV": 3.73, "difference_as_percent_of_the_gap": 0.6}, "(−1/−3)": {"VASP_eV": 5.23, "dft_eV": 5.21, "difference_as_percent_of_the_gap": -0.4}}, "formation_energy_from_the_elements_in_mid_gap": {"VASP_eV": 7.72, "dft_eV": 7.69, "difference_as_percent": -0.5}, "search_by_charge": {"+4": "It found no state more than 0.05 eV lower.", "+3": "It found no state more than 0.05 eV lower.", "+2": "It found no state more than 0.05 eV lower.", "+1": "It found no state more than 0.05 eV lower.", "0": "It found no state more than 0.05 eV lower.", "−1": "It found no state more than 0.05 eV lower.", "−3": "It found no state more than 0.05 eV lower."}}, "g0w0": {"method": "Our DFT code ran G₀W₀ from r²SCAN, without spin–orbit coupling, on the host's own cell, with a k-mesh of 2×2×2, and on the defect's closed shells, with the supercell's 80 sites and one k-point. A closed shell's quasiparticle gives the level with the atoms held, and our own code corrects that for the cell's size, taking its charge as a point. VASP's energy of the relaxation that follows is added where an electron leaves, and subtracted where one arrives. A level that takes several electrons at once is the mean of its steps. These levels weren't converged in the cell's size or checked against measurements, and a d or f level can depend strongly on the functional from which G₀W₀ starts.", "host's_gap_eV": 6.34, "levels": {"(0/−1)": {"r²SCAN's_level_as_percent_of_HSE06's_gap": 65, "G₀W₀'s_level_above_its_valence_band_eV": 4.09, "as_percent_of_its_gap": 65, "steps": [{"from_charge": -1, "to_charge": 0, "G₀W₀'s_level_with_the_atoms_held_eV": 3.26, "r²SCAN's_relaxation_energy_eV": 0.83}]}}}}, "HSE06": {"method": {"name": "HSE06 supercell at one k-point, with the atoms relaxed from where r²SCAN left them after a search in PBEsol, and also from where the other hybrid did, and from the structures that were supplied afterwards, and corrected for its size", "program": "Our DFT code, after the semilocal runs in VASP 6.6.1, with our own scripts for the search, the relaxations and the size correction", "known_error": "As it's run here, against 33 measured levels of 4d and 5d metals on a site (21 in Si or Ge), this method was 0.12 eV off on average, or 10% of the gap (32% at worst), and mostly too high, where guessing mid-gap is 26% off. Any that it didn't find in the gap (6) count as at its edge. That passed our mark. The tests of the method as it's run here weren't blind: the calculation, and our rules for which values count, were refined after results on those cases had been seen, though nothing was fitted to them."}, "values": {"host_band_gap_eV": 5.71, "stable_charges": [2, 1, 0, -1, -3], "transition_levels": [{"charges": "+2/+1", "above_valence_band_eV": 1.72, "below_conduction_band_eV": 3.99}, {"charges": "+1/0", "above_valence_band_eV": 2.8, "below_conduction_band_eV": 2.91}, {"charges": "0/-1", "above_valence_band_eV": 3.76, "below_conduction_band_eV": 1.95}, {"charges": "-1/-3", "above_valence_band_eV": 5.48, "below_conduction_band_eV": 0.24}]}, "second_code": {"method": "For a random sample, VASP repeated this study in HSE06 with its own PAW files, from the same structures of r²SCAN's and those that were supplied, which it relaxed. It shares the host's gap, the step from the supercell's k-point to the valence-band top, the permittivity and r²SCAN's changes in a larger supercell. It tried only the spins that those structures had, and made no search for a lower state.", "levels_above_valence_band": {"(+2/+1)": {"dft_eV": 1.72, "VASP_eV": 1.65, "difference_as_percent_of_the_gap": -1.3}, "(+1/0)": {"dft_eV": 2.8, "VASP_eV": 2.72, "difference_as_percent_of_the_gap": -1.3}, "(0/−1)": {"dft_eV": 3.76, "VASP_eV": 3.7, "difference_as_percent_of_the_gap": -1.0}, "(−1/−3)": {"dft_eV": 5.47, "VASP_eV": 5.5, "difference_as_percent_of_the_gap": 0.4}}, "formation_energy_from_the_elements_in_mid_gap": {"dft_eV": 7.34, "VASP_eV": 7.32, "difference_as_percent": -0.2}}}, "DD-RSH-CAM": {"method": {"name": "DD-RSH-CAM supercell at one k-point, with the atoms relaxed from where r²SCAN left them after a search in PBEsol, and also from where the other hybrid did, and from the structures that were supplied afterwards, and corrected for its size", "program": "Our DFT code, after the semilocal runs in VASP 6.6.1, with our own scripts for the search, the relaxations and the size correction", "known_error": "As it's run here, against 31 measured levels of 4d and 5d metals on a site (21 in Si or Ge), this method was 0.17 eV off on average, or 13% of the gap (32% at worst), and mostly too high, where guessing mid-gap is 25% off. Any that it didn't find in the gap (6) count as at its edge. That passed our mark. It gave no value for 2 more. The tests of the method as it's run here weren't blind: the calculation, and our rules for which values count, were refined after results on those cases had been seen, though nothing was fitted to them."}, "values": {"host_band_gap_eV": 7.28, "stable_charges": null, "transition_levels": [{"charges": "+2/+1", "above_valence_band_eV": 2.35, "below_conduction_band_eV": 4.93}, {"charges": "+1/0", "above_valence_band_eV": 3.51, "below_conduction_band_eV": 3.77}, {"charges": "0/-1", "above_valence_band_eV": 4.6, "below_conduction_band_eV": 2.67}, {"charges": "-1/-3", "above_valence_band_eV": 6.53, "below_conduction_band_eV": 0.74}, {"charges": "-3/-4", "above_valence_band_eV": 6.81, "below_conduction_band_eV": 0.46}, {"charges": "-4/-5", "above_valence_band_eV": 7.14, "below_conduction_band_eV": 0.14}]}, "second_code": {"method": "For a random sample, VASP repeated this study in DD-RSH-CAM with its own PAW files, from the same structures of r²SCAN's and those that were supplied, which it relaxed. It shares the host's gap, the step from the supercell's k-point to the valence-band top, the permittivity and r²SCAN's changes in a larger supercell. It tried only the spins that those structures had, and made no search for a lower state.", "levels_above_valence_band": {"(+2/+1)": {"dft_eV": 2.35, "VASP_eV": 2.3, "difference_as_percent_of_the_gap": -0.7}, "(+1/0)": {"dft_eV": 3.51, "VASP_eV": 3.4, "difference_as_percent_of_the_gap": -1.6}, "(0/−1)": {"dft_eV": 4.6, "VASP_eV": 4.52, "difference_as_percent_of_the_gap": -1.1}, "(−1/−3)": {"dft_eV": 6.54, "VASP_eV": 6.54, "difference_as_percent_of_the_gap": 0.1}, "(−3/−4)": {"dft_eV": 6.82, "VASP_eV": 7.0, "difference_as_percent_of_the_gap": 2.6}, "(−4/−5)": {"dft_eV": 7.14, "VASP_eV": 7.23, "difference_as_percent_of_the_gap": 1.3}}}}}, "formation_energy_from_the_elements_in_mid_gap": {"about": "The guest comes from its element at 0 K, and any atom that it replaces returns to its own, so no compound limits their chemical potentials. The Fermi level is in the middle of HSE06's gap, and each method has its own lowest charge there. The elements have r²SCAN's structures and magnetic orders in each method, but for weak moments and moves worth under 0.05 eV, and any change that r²SCAN found in a larger supercell is added in each. Unless it's noted otherwise, the r²SCAN and rev-vdW-DF2 values are VASP's, shifted by our DFT code's difference from it on single points in r²SCAN. The HSE06 value comes from the same code and supercells as its levels, with no dispersion forces. The rev-vdW-DF2 value comes from single points in VASP on r²SCAN's structures and spins, at each charge within 0.5 eV of the lowest in r²SCAN. HSE06's and rev-vdW-DF2's formation energies haven't been checked against measurements. The charge in mid-gap is +1 in r²SCAN, 0 in HSE06, 0 in rev-vdW-DF2. HSE06's value rests on elemental Ru and Sc, and a hybrid is poorly suited to a metal with partly filled d bands.", "r²SCAN": {"program": "VASP, shifted towards our DFT code", "charge": 1, "energy_eV": 7.69}, "HSE06": {"program": "our DFT code", "charge": 0, "energy_eV": 7.34, "by_charge_with_fermi_level_at_valence_band_top_eV": {"+2": 2.81, "+1": 4.54, "0": 7.34, "−1": 11.1, "−3": 22.05}}, "rev-vdW-DF2": {"program": "VASP, shifted towards our DFT code", "charge": 0, "energy_eV": 7.87}, "agreement": {"on_the_sign": "they agree", "spread_eV": 0.53, "spread_as_percent_of_the_mean_size": 7}}, "explaining_quantities": {"about": "These are for the first supercell, and the charges that came out stable, except those whose energy is only an estimate. Each functional relaxes from the last one's structure, and stops once it's predicted to gain under 8 meV more (16 in r²SCAN, after its first step), so distances may be a few hundredths of an Å off its own minimum, or still the last one's. One k-point can split bonds that should be equal, by as much as 6% for a soft centre in a narrow gap, and so a splitting of that size doesn't show a real distortion. A guest's move off its site may be false too. Orbitals are Kohn–Sham ones at the supercell's one k-point, which misses the band edges, and count from that functional's own valence-band top with no correction for the cell's charge, so they aren't transition levels. The nearest atoms needn't all be bonded.", "host_band_edges_on_r²SCAN's_structure_with_the_mean_potentials_aligned": {"r²SCAN": {"valence_band_top_eV": 0.0, "conduction_band_bottom_eV": 4.45}, "HSE06": {"valence_band_top_eV": -0.68, "conduction_band_bottom_eV": 5.02}}, "host_static_permittivity_in_r²SCAN_principal_values": [15.6, 15.6, 15.6], "r²SCAN": {"moments_and_shares": "within VASP's atomic spheres", "by_charge": {"+4": {"nearest_atoms_Å": {"O": [1.89, 1.88, 1.92, 1.92, 1.93, 1.93]}, "guest_off_its_site_Å": 0.0, "largest_move_of_a_host_atom_Å": 0.28, "the_cell's_moment_μB": 1, "moment_on_the_guest_μB": 1.09, "highest_filled_orbital": {"eV": -0.14, "percent_on_the_guest": 11}, "lowest_empty_orbital": {"eV": -0.01, "percent_on_the_guest": 31}}, "+3": {"nearest_atoms_Å": {"O": [1.93, 1.93, 1.94, 1.94, 1.95, 1.95]}, "guest_off_its_site_Å": 0.01, "largest_move_of_a_host_atom_Å": 0.22, "the_cell's_moment_μB": 2, "moment_on_the_guest_μB": 1.56, "highest_filled_orbital": {"eV": -0.1, "percent_on_the_guest": 18}, "lowest_empty_orbital": {"eV": 0.02, "percent_on_the_guest": 41}}, "+2": {"no_atom_moved_in_this_functional": true, "nearest_atoms_Å": {"O": [1.97, 1.97, 1.98, 1.98, 1.98, 1.98]}, "guest_off_its_site_Å": 0.0, "largest_move_of_a_host_atom_Å": 0.16, "the_cell's_moment_μB": 3, "moment_on_the_guest_μB": 2.15, "highest_filled_orbital": {"eV": -0.07, "percent_on_the_guest": 17}, "lowest_empty_orbital": {"eV": 1.6, "percent_on_the_guest": 72}}, "+1": {"no_atom_moved_in_this_functional": true, "nearest_atoms_Å": {"O": [2.02, 2.02, 2.02, 2.02]}, "guest_off_its_site_Å": 0.0, "largest_move_of_a_host_atom_Å": 0.1, "the_cell's_moment_μB": 2, "moment_on_the_guest_μB": 1.61, "highest_filled_orbital": {"eV": 1.67, "percent_on_the_guest": 74}, "lowest_empty_orbital": {"eV": 2.44, "percent_on_the_guest": 78}}, "0": {"nearest_atoms_Å": {"O": [2.08, 2.08, 2.14, 2.14]}, "guest_off_its_site_Å": 0.0, "largest_move_of_a_host_atom_Å": 0.05, "the_cell's_moment_μB": 1, "moment_on_the_guest_μB": 0.87, "highest_filled_orbital": {"eV": 2.28, "percent_on_the_guest": 79}, "lowest_empty_orbital": {"eV": 3.03, "percent_on_the_guest": 82}}, "-1": {"nearest_atoms_Å": {"O": [2.17, 2.17, 2.17, 2.17, 2.18, 2.17]}, "guest_off_its_site_Å": 0.0, "largest_move_of_a_host_atom_Å": 0.06, "the_cell's_moment_μB": 0, "highest_filled_orbital": {"eV": 2.8, "percent_on_the_guest": 84}, "lowest_empty_orbital": {"eV": 4.71, "percent_on_the_guest": 0}}, "-3": {"nearest_atoms_Å": {"O": [2.14, 2.19, 2.22, 2.65], "Sc": [2.93]}, "guest_off_its_site_Å": 0.38, "largest_move_of_a_host_atom_Å": 1.98, "the_cell's_moment_μB": 0, "highest_filled_orbital": {"eV": 2.95, "percent_on_the_guest": 83}, "lowest_empty_orbital": {"eV": 4.72, "percent_on_the_guest": 3}}}}, "HSE06": {"moments_and_shares": "Hirshfeld's and Voronoi's, in our DFT code", "by_charge": {"+2": {"nearest_atoms_Å": {"O": [1.96, 1.96, 1.96, 1.96, 1.96, 1.96]}, "guest_off_its_site_Å": 0.0, "largest_move_of_a_host_atom_Å": 0.18, "the_cell's_moment_μB": 3, "highest_filled_orbital": {"eV": -0.13, "percent_on_the_guest": 6}, "lowest_empty_orbital": {"eV": 2.84, "percent_on_the_guest": 65}}, "+1": {"nearest_atoms_Å": {"O": [2.01, 2.01, 2.01, 2.02, 2.02, 2.02]}, "guest_off_its_site_Å": 0.0, "largest_move_of_a_host_atom_Å": 0.11, "the_cell's_moment_μB": 2, "moment_on_the_guest_μB": 1.57, "highest_filled_orbital": {"eV": 1.36, "percent_on_the_guest": 61}, "lowest_empty_orbital": {"eV": 3.82, "percent_on_the_guest": 69}}, "0": {"nearest_atoms_Å": {"O": [2.06]}, "guest_off_its_site_Å": 0.0, "largest_move_of_a_host_atom_Å": 0.05, "the_cell's_moment_μB": 1, "moment_on_the_guest_μB": 0.84, "highest_filled_orbital": {"percent_on_the_guest": 68}, "lowest_empty_orbital": {"eV": 4.59, "percent_on_the_guest": 71}}, "-1": {"nearest_atoms_Å": {"O": [2.17, 2.17, 2.17, 2.17, 2.17, 2.17]}, "guest_off_its_site_Å": 0.0, "largest_move_of_a_host_atom_Å": 0.06, "the_cell's_moment_μB": 0, "highest_filled_orbital": {"eV": 2.74, "percent_on_the_guest": 76}, "lowest_empty_orbital": {"eV": 5.96, "percent_on_the_guest": 0}}, "-3": {"nearest_atoms_Å": {"O": [2.14, 2.21, 2.23, 2.64], "Sc": [2.96]}, "guest_off_its_site_Å": 0.33, "largest_move_of_a_host_atom_Å": 1.99, "the_cell's_moment_μB": 0, "highest_filled_orbital": {"eV": 3.15, "percent_on_the_guest": 63}, "lowest_empty_orbital": {"eV": 5.99, "percent_on_the_guest": 2}}}}, "DD-RSH-CAM": {"moments_and_shares": "Hirshfeld's and Voronoi's, in our DFT code", "by_charge": {"+4": {"is_settled": false, "nearest_atoms_Å": {"O": [1.86, 1.92, 1.92, 1.96, 1.96]}, "guest_off_its_site_Å": 0.1, "largest_move_of_a_host_atom_Å": 0.33, "the_cell's_moment_μB": 1, "moment_on_the_guest_μB": 2.2, "highest_filled_orbital": {"eV": -0.17, "percent_on_the_guest": 0}, "lowest_empty_orbital": {"eV": 3.2, "percent_on_the_guest": 4}}, "+2": {"is_settled": false, "nearest_atoms_Å": {"O": [1.94, 1.95, 1.94, 1.94, 1.94, 1.95]}, "guest_off_its_site_Å": 0.0, "largest_move_of_a_host_atom_Å": 0.19, "the_cell's_moment_μB": 3, "moment_on_the_guest_μB": 2.28, "highest_filled_orbital": {"eV": -0.16, "percent_on_the_guest": 0}, "lowest_empty_orbital": {"eV": 4.35, "percent_on_the_guest": 67}}, "+1": {"is_settled": false, "nearest_atoms_Å": {"O": [2.0, 2.0, 2.0, 2.0, 2.0, 2.01]}, "guest_off_its_site_Å": 0.0, "largest_move_of_a_host_atom_Å": 0.12, "the_cell's_moment_μB": 2, "moment_on_the_guest_μB": 1.66, "highest_filled_orbital": {"eV": 1.22, "percent_on_the_guest": 59}, "lowest_empty_orbital": {"eV": 5.51, "percent_on_the_guest": 70}}, "0": {"is_settled": false, "nearest_atoms_Å": {"O": [2.08, 2.08, 2.08, 2.08, 2.11, 2.11]}, "guest_off_its_site_Å": 0.0, "largest_move_of_a_host_atom_Å": 0.04, "the_cell's_moment_μB": 1, "moment_on_the_guest_μB": 0.9, "highest_filled_orbital": {"eV": 1.78, "percent_on_the_guest": 66}, "lowest_empty_orbital": {"eV": 6.22, "percent_on_the_guest": 70}}, "-1": {"is_settled": false, "nearest_atoms_Å": {"O": [2.18, 2.18, 2.18, 2.18, 2.18, 2.18]}, "guest_off_its_site_Å": 0.0, "largest_move_of_a_host_atom_Å": 0.07, "the_cell's_moment_μB": 0, "highest_filled_orbital": {"eV": 2.69, "percent_on_the_guest": 78}, "lowest_empty_orbital": {"eV": 7.54, "percent_on_the_guest": 0}}, "-3": {"is_settled": false, "nearest_atoms_Å": {"O": [2.16, 2.22, 2.25, 2.61], "Sc": [2.99]}, "guest_off_its_site_Å": 0.29, "largest_move_of_a_host_atom_Å": 1.99, "the_cell's_moment_μB": 0, "highest_filled_orbital": {"eV": 3.73, "percent_on_the_guest": 53}, "lowest_empty_orbital": {"eV": 7.55, "percent_on_the_guest": 3}}, "-4": {"is_settled": false, "nearest_atoms_Å": {"O": [2.66, 2.72], "Sc": [2.55, 2.72]}, "guest_off_its_site_Å": 1.18, "largest_move_of_a_host_atom_Å": 0.48, "the_cell's_moment_μB": 1, "moment_on_the_guest_μB": 1.2, "highest_filled_orbital": {"eV": 4.24, "percent_on_the_guest": 42}, "lowest_empty_orbital": {"eV": 7.65, "percent_on_the_guest": 2}}, "-5": {"is_settled": false, "nearest_atoms_Å": {"O": [2.52], "Sc": [2.48, 2.59, 2.79]}, "guest_off_its_site_Å": 1.22, "largest_move_of_a_host_atom_Å": 0.61, "the_cell's_moment_μB": 0, "highest_filled_orbital": {"eV": 4.52, "percent_on_the_guest": 56}, "lowest_empty_orbital": {"eV": 7.67, "percent_on_the_guest": 1}}}}}, "structure": {"host": {"relaxed_in": "r²SCAN", "relaxed_by": "our DFT code", "cell": {"a": 9.834}, "sites": [["Sc", "8a", 0, 0, 0], ["Sc", "24d", 0.2859, 0, 0.25], ["O", "48e", 0.0955, 0.1415, 0.6312]], "starting_structure": "a measured one from the Crystallography Open Database"}, "defect_in_r²SCAN": {"supercell_vectors_Å": [[0.0, 0.0, -9.834], [0.0, 9.834, 0.0], [9.834, 0.0, 0.0]], "the_16_nearest_atoms_from_the_guest_by_charge_Å": {"+4": [["O", -1.17, 0.71, -1.29], ["O", 1.17, -0.7, 1.3], ["O", -1.32, -1.18, 0.75], ["O", 1.31, 1.19, -0.75], ["O", 0.77, -1.29, -1.21], ["O", -0.77, 1.3, 1.21], ["Sc", 2.51, -2.13, -0.03], ["Sc", -2.51, 2.13, 0.03], ["Sc", -0.01, -2.51, 2.14], ["Sc", 2.14, 0.0, -2.51], ["Sc", -2.14, 0.01, 2.51], ["Sc", 0.0, 2.52, -2.14], ["Sc", -0.05, -2.5, -2.83], ["Sc", 0.05, 2.51, 2.83], ["Sc", -2.49, -2.85, -0.05], ["Sc", 2.49, 2.85, 0.05]], "+3": [["O", 1.3, 1.21, -0.76], ["O", -1.29, -1.22, 0.76], ["O", -0.77, 1.31, 1.2], ["O", 0.78, -1.32, -1.2], ["O", -1.21, 0.79, -1.3], ["O", 1.22, -0.8, 1.29], ["Sc", -2.11, -0.01, 2.49], ["Sc", 2.12, 0.01, -2.5], ["Sc", -0.01, 2.49, -2.13], ["Sc", 0.01, -2.5, 2.13], ["Sc", -2.5, 2.12, -0.01], ["Sc", 2.51, -2.13, 0.0], ["Sc", 2.83, 0.04, 2.49], ["Sc", -2.82, -0.05, -2.49], ["Sc", 0.06, 2.48, 2.84], ["Sc", 2.5, 2.83, 0.05]], "+2": [["O", 1.23, -0.82, 1.31], ["O", -1.23, 0.82, -1.31], ["O", 0.82, -1.31, -1.23], ["O", -1.31, -1.23, 0.82], ["O", 1.31, 1.23, -0.82], ["O", -0.82, 1.31, 1.23], ["Sc", 2.11, 0.01, -2.48], ["Sc", 2.48, -2.11, -0.01], ["Sc", -2.11, -0.01, 2.48], ["Sc", -2.48, 2.11, 0.01], ["Sc", 0.0, 2.48, -2.11], ["Sc", 0.0, -2.48, 2.11], ["Sc", -0.04, -2.48, -2.83], ["Sc", 2.83, 0.04, 2.48], ["Sc", -2.83, -0.04, -2.48], ["Sc", 0.04, 2.48, 2.83]], "+1": [["O", -1.25, 0.87, -1.33], ["O", 1.24, -0.87, 1.33], ["O", 1.34, 1.25, -0.87], ["O", 0.87, -1.34, -1.25], ["O", -0.88, 1.33, 1.25], ["O", -1.34, -1.25, 0.87], ["Sc", 2.1, 0.01, -2.47], ["Sc", -0.01, 2.47, -2.1], ["Sc", -2.1, -0.01, 2.47], ["Sc", -2.47, 2.1, 0.01], ["Sc", 2.47, -2.1, -0.01], ["Sc", 0.01, -2.47, 2.1], ["Sc", 2.81, 0.02, 2.46], ["Sc", -2.81, -0.03, -2.46], ["Sc", -0.03, -2.46, -2.81], ["Sc", 2.46, 2.81, 0.03]], "0": [["O", -1.37, -1.26, 0.91], ["O", 1.37, 1.26, -0.91], ["O", -1.27, 0.92, -1.36], ["O", 1.28, -0.91, 1.36], ["O", -0.96, 1.41, 1.3], ["O", 0.96, -1.41, -1.3], ["Sc", -2.09, 0.01, 2.45], ["Sc", 0.01, -2.45, 2.09], ["Sc", -0.01, 2.45, -2.09], ["Sc", 2.09, -0.01, -2.45], ["Sc", -2.45, 2.1, 0.01], ["Sc", 2.46, -2.1, -0.02], ["Sc", -2.45, -2.8, -0.02], ["Sc", 2.8, 0.02, 2.45], ["Sc", -2.8, -0.01, -2.46], ["Sc", 2.45, 2.8, 0.01]], "-1": [["O", -0.98, 1.43, 1.31], ["O", 1.31, -0.98, 1.43], ["O", 1.43, 1.31, -0.98], ["O", -1.31, 0.98, -1.43], ["O", 0.98, -1.43, -1.31], ["O", -1.44, -1.31, 0.97], ["Sc", -2.09, 0.0, 2.43], ["Sc", -0.01, -2.44, 2.08], ["Sc", 2.08, 0.0, -2.44], ["Sc", -2.44, 2.08, -0.01], ["Sc", 2.44, -2.09, 0.0], ["Sc", 0.0, 2.44, -2.09], ["Sc", 2.79, 0.0, 2.44], ["Sc", 2.44, 2.8, 0.0], ["Sc", 0.0, 2.45, 2.79], ["Sc", -2.8, -0.01, -2.45]], "-3": [["O", 1.31, 1.51, -0.69], ["O", 1.2, -0.71, 1.62], ["O", -1.42, 1.19, -1.17], ["O", -1.53, -1.03, 1.22], ["O", -1.17, 1.74, 1.62], ["Sc", 2.23, -1.9, 0.2], ["Sc", 1.97, 0.28, -2.16], ["Sc", -0.11, -2.18, 2.34], ["Sc", -0.13, 2.66, -1.82], ["Sc", -0.08, -2.23, -2.37], ["Sc", -2.52, 2.34, 0.27], ["Sc", -2.19, 0.26, 2.69], ["O", 1.25, -3.08, -1.13], ["Sc", -2.57, -2.54, 0.29], ["Sc", -2.92, 0.24, -2.17], ["O", -1.43, -0.67, -3.28]]}}}, "notes": {"on all the methods": ["Charges from +5 to −5 were calculated, in a supercell of 80 atoms whose images lie 9.8 Å apart. There, at one mean-value k-point, away from Γ, VASP relaxed 202 defect structures with PBEsol, and then, with r²SCAN, the best at each charge that the defect held. A relaxation stops, often at its first step in the second functional, once it is predicted to gain under 4 meV more in the first or 8 meV in the second (16 after its first step), and that gain is counted. One that runs out of steps may have up to 50 meV left. The size correction (after Kumagai and Oba) uses a static permittivity of 15.6. Of the structures in PBEsol, 76 began from random distortions on the reported site, at charges of +5, +4, +3, +2, +1, 0, −1, −2, −3, −4 and −5, and 19 of these came to no usable end. Where PBEsol left other forms near the best there, the lowest few were relaxed in r²SCAN too. Last, nine in PBEsol began from the best structure of a nearby charge. That stage, with its finds carried to nearby charges, lowered the first supercell's own state by 0.09 eV at −3. After all that, one more structure on the reported site was supplied, since other runs of ours suggested a lower state or a further stable charge. At −3 there was one that we had relaxed from HSE06's structure in a first pass. That one was relaxed in r²SCAN in the first supercell. That lowered r²SCAN's own state by 0.35 eV at −3. No such find was supplied at other charges. Any other site is compared with this one as it was before those finds. Each of two sites of Sc had its own search through the charges. The numbers here are for the site Sc1, on which the defect costs least in r²SCAN, to within 0.05 eV, at a charge of 0.", "So they all keep the first cell's energies, of which that state's is less sure than usual.", "The levels on the other site are only for information, and are from r²SCAN's energies, counted from HSE06's valence-band top. On Sc2 it costs 0.47 eV more in mid-gap, and has (+3/+2) at 0.69 eV; (+2/+1) at 2.08 eV; (+1/0) at 2.85 eV; (0/−1) at 3.91 eV; (−1/−2) at 4.57 eV; (−2/−3) at 4.88 eV.", "Only the nearest neighbours are listed, so longer bonds may be left out.", "An element's sites are numbered in the order in which the structure lists them.", "Every value leaves out spin–orbit coupling, which in r²SCAN hardly changes the host's gap.", "The host was relaxed with its symmetry kept. On a coarser k-mesh that both codes took, VASP's gap with the supercell's PAW files differs from our DFT code's in HSE06 by −0.010 eV (−0.2%), and in DD-RSH-CAM by +0.015 eV (+0.2%).", "DD-RSH-CAM's share of exact exchange comes from the electronic permittivity in r²SCAN, and wasn't made self-consistent. Fitted to the screening in the random-phase approximation on r²SCAN's bands, its inverse range is 1.45 Å⁻¹.", "The search can still miss a lower structure. In 91 settled defects of a random sample, twelve further random starting structures at each charge that they held lowered the least energy at some Fermi level by over 0.1 eV in 11, in r²SCAN's first supercell. The median of those falls was 0.4 eV (17% of the gap), and the largest 1.9 eV. Counting unstable charges too, 27 of 424 states fell by over 0.1 eV. This record's values include no such further random structures.", "At a charge of −3, the stage with random starts replaced the search's earlier state, for a gain of under 0.5 eV. That earlier state didn't go on to any larger supercell or hybrid, where it could be the lower. ", "To scale any error here, 0.1 eV is 1.8% of this crystal's gap in HSE06. The tests and other runs of ours that the methods' notes cite mostly used earlier builds of the programs."], "on r²SCAN": ["Aligned by the mean electrostatic potential, HSE06's valence-band top lies 0.68 eV below r²SCAN's, and its conduction-band bottom 0.57 eV above r²SCAN's, whose gap is 4.45 eV with the supercell's settings. Unless it is said below, a deep level stays put while those edges move, so its depth changes by that edge's shift.", "The level (−1/−3) takes more than one electron at once (negative U), and there the charge −2 lies 0.26 eV higher.", "The atoms then move, by 1.0 amu^½ Å in mass-weighted distance, and give 0.82 eV to phonons, so the emission peaks at 2.09 eV. Of that relaxation, 0.32 eV is the correction for the cell's size, mostly for the ions' polarisation beyond it. The motion and its forces are only those within the cell. By the forces that set off that motion, the phonons' mean energy is 74 meV, and so the Huang–Rhys factor is 11. That makes the band 0.58 eV wide at half its height in the cold, and 0.61 eV at 300 K. The two states' parabolas cross 1.3 eV up, which is the classical barrier to capture without light. Any error in HSE06's gap passes into these energies. Stiff modes rule the phonons' mean energy, so the Huang–Rhys factor is a lower bound. This isn't the light of a transition within Ru's own d or f shells, which wasn't calculated. The hole is taken from its band's edge, though by this method it first traps itself in this crystal, by 0.43 eV, which would lower the zero-phonon line by as much. In our tests of an earlier version of this method in GaN, emission peaks were 0.15 to 0.9 eV too low, or 4 to 26% of its gap.", "Where Ru has a partly filled d or f shell, its levels are less sure, since r²SCAN misplaces such a shell. That near the valence-band top, and at so high a charge, (+4/+3) and (+3/+2) may not lie in the gap at all, given the error of the correction for the cell's size.", "O₂ is taken as no richer than at 1000 K and 1 bar, and all else is at 0 K.", "At a charge of +5 and −4, where it isn't stable, the last carriers may be the band's own, which only so small a cell holds near the defect. The size correction reaches 2.9 eV, so the energy at a charge of +5, +4 and −5 is less sure. The level (+4/+3) lies inside r²SCAN's own valence band, and would leave the gap if it moved with that edge to HSE06's. The level (+3/+2) lies inside r²SCAN's own valence band, and would leave the gap if it moved with that edge to HSE06's. The level (−1/−3) lies inside r²SCAN's own conduction band, and would leave the gap if it moved with that edge to HSE06's. By this method, the last hole at a charge of +4 and +3 is bound hardly more deeply, if at all, than one that traps itself in the perfect crystal, which gains 0.43 eV with its self-interaction avoided. So it may belong or pass to the host, and those charges may not be stable. The charge +3 is stable by only 0.07 eV, which is within this method's error, so it may not be stable at all. Its structure at a charge of +4 and +3 isn't described here, and may differ by bonds that are broken or made. HSE06 often makes so wide a gap too narrow, by a few tenths of an eV or, in the widest, by over 2 eV, so levels may lie further from one edge or both than is given, and one just inside the true gap may be missed. The edges' error also passes into the formation energies of charged states, and of those with a shallow or localised carrier.", "The chemical potentials rest on energies at 0 K in r²SCAN, by our DFT code, of the elements, the host and any competing phases, each relaxed within its symmetry and searched for lower magnetic states in small cells. Those phases were picked from lists of known and predicted crystals by earlier calculations and learned potentials' estimates, so one may have been missed. Unmeasured cells that seem to be only the host with a little of the guest weren't counted."], "on HSE06": ["Our DFT code then relaxed the perfect cell and 16 of the defect's structures in HSE06, on the same lattice. The perfect cell's atoms moved by up to 0.01 Å, which gained 0.01 eV, and the defect's structures were given the same moves beforehand. The valence-band top and the gap of 5.71 eV are HSE06's by our DFT code for the crystal's own cell, whose atoms were relaxed likewise, but on a k-mesh and with its symmetry kept. That widened the gap by 0.02 eV.", "At each structure's end our DFT code searched for a lower electronic state, with the net spin free. The atoms were held in that search, so it can miss a state that is lower only once they have moved. For the states that count it found none more than 0.03 eV lower.", "At a charge of +4 the defect was also relaxed from the structure and spin that it has in DD-RSH-CAM, which gave the state that counts, whose gain on relaxing is from there. At a charge of +3 the defect was also relaxed from the structure and spin that it has in DD-RSH-CAM, which gave no clearly lower state that it holds tightly. At a charge of −5 the defect was also relaxed from the structure and spin that it has in DD-RSH-CAM, which gave no clearly lower state that it holds tightly. Last, this hybrid relaxed the defect straight from each supplied structure. At −3 that gave no clearly lower state that is counted.", "It takes more than one electron at once (negative U), and there the charge −2 lies 0.16 eV higher.", "The defect's own relaxation in HSE06 gained 0.20 eV at +5, 0.20 eV at +4, 0.12 eV at +3, 0.03 eV at +2, 0.01 eV at +1, 0.01 eV at 0, 0.01 eV at −1, 0.02 eV at −2, 0.51 eV at −3, 0.04 eV at −4 and 0.06 eV at −5.", "Of that relaxation, 0.34 eV is the correction for the cell's size, mostly for the ions' polarisation beyond it. The motion and its forces are only those within the cell. By the forces that set off that motion, the phonons' mean energy is 78 meV, and so the Huang–Rhys factor is 12. That makes the band 0.64 eV wide at half its height in the cold, and 0.67 eV at 300 K. The two states' parabolas cross 1.0 eV up, which is the classical barrier to capture without light. Any error in HSE06's gap passes into these energies. Stiff modes rule the phonons' mean energy, so the Huang–Rhys factor is a lower bound. This isn't the light of a transition within Ru's own d or f shells, which wasn't calculated. This hybrid's light, as it's calculated here, wasn't checked against measurement.", "Where Ru has a partly filled d or f shell, its levels are less sure, since its starting structures and spins come mostly from semilocal functionals, and a hybrid too can misplace such a shell. That near the conduction-band bottom, and at so high a charge, (−1/−3) may not lie in the gap at all, given the error of the correction for the cell's size.", "HSE06 often makes so wide a gap too narrow, by a few tenths of an eV or, in the widest, by over 2 eV, so levels may lie further from one edge or both than is given, and one just inside the true gap may be missed."], "on DD-RSH-CAM": ["Our DFT code then relaxed the perfect cell and 16 of the defect's structures in DD-RSH-CAM, on the same lattice. The perfect cell's atoms moved by up to 0.01 Å, which gained 0.05 eV, and the defect's structures were given the same moves beforehand. The valence-band top and the gap of 7.28 eV are DD-RSH-CAM's by our DFT code for the crystal's own cell, whose atoms were relaxed likewise, but on a k-mesh and with its symmetry kept. That widened the gap by 0.05 eV. DD-RSH-CAM's share of exact exchange falls from 100% at short range to 24% at long range, which is the inverse of the crystal's electronic permittivity, and is half way between at 0.3 Å.", "At a charge of +4 the last holes include some on the host's atoms, up to 3.6 Å from the guest. Their level of 0.54 eV is hardly deeper, if at all, than that of a hole in the perfect crystal, which we estimate at 1.25 eV. So that charge isn't counted. Whether a charge more positive than +2 is stable isn't known.", "At each structure's end our DFT code searched for a lower electronic state, with the net spin free. The atoms were held in that search, so it can miss a state that is lower only once they have moved. At a charge of +5 the state that counts is that search's, with opposed moments and no net spin, and lies 1.73 eV below the state with no net spin from which the search began, which is part of its gain on relaxing.", "At a charge of +3 the defect was also relaxed from the structure and spin that it has in HSE06, which gave no clearly lower state that it holds tightly. At a charge of −3 the defect was also relaxed from the structure and spin that it has in HSE06, which gave no clearly lower state that it holds tightly. At a charge of −5 the defect was also relaxed from the structure and spin that it has in HSE06, which gave no clearly lower state that it holds tightly. Last, this hybrid relaxed the defect straight from each supplied structure. At −3 that gave the state that counts, whose gain on relaxing is from there.", "As the Fermi level rises through the gap, the defect's charge seems to go from +4 to +2, then +1, then 0, then −1, then −3, then −4, then −5. (+4/+2) isn't settled, and came out 0.54 eV above the valence-band top and 6.74 eV below the conduction-band bottom. It takes more than one electron at once, but there the charge −2 lies 0.02 eV higher, so near that a negative U isn't shown. (−3/−4) lies 6.81 eV above the valence-band top and 0.46 eV below the conduction-band bottom. (−4/−5) lies 7.14 eV above the valence-band top and 0.14 eV below the conduction-band bottom.", "That puts (+4/+3) 5.67 eV, (+3/+2) 5.52 eV, (+2/+1) 3.73 eV, (+1/0) 2.78 eV, (0/−1) 2.00 eV and (−1/−3) 0.46 eV below HSE06's conduction-band bottom.", "The defect's own relaxation in DD-RSH-CAM gained 2.24 eV at +5, 1.28 eV at +4, 0.57 eV at +3, 0.08 eV at +2, 0.02 eV at +1, 0.03 eV at 0, 0.01 eV at −1, 0.06 eV at −2, 0.10 eV at −3, 0.11 eV at −4 and 0.23 eV at −5.", "Of that relaxation, 0.35 eV is the correction for the cell's size, mostly for the ions' polarisation beyond it. The motion and its forces are only those within the cell. By the forces that set off that motion, the phonons' mean energy is 80 meV, and so the Huang–Rhys factor is 14. That makes the band 0.70 eV wide at half its height in the cold, and 0.74 eV at 300 K. The two states' parabolas cross 1.6 eV up, which is the classical barrier to capture without light. Any error in DD-RSH-CAM's gap passes into these energies. Stiff modes rule the phonons' mean energy, so the Huang–Rhys factor is a lower bound. This isn't the light of a transition within Ru's own d or f shells, which wasn't calculated. This hybrid's light, as it's calculated here, wasn't checked against measurement.", "Where Ru has a partly filled d or f shell, its levels are less sure, since its starting structures and spins come mostly from semilocal functionals, and a hybrid too can misplace such a shell. That near the conduction-band bottom, and at so high a charge, (−4/−5) may not lie in the gap at all, given the error of the correction for the cell's size. At a charge of −5 the correction for the cell's size is 3.2 eV. It takes the charge as a point, and hasn't been tested here at so high a charge, so what rests on that state is less sure than usual.", "In our tests on oxides of Zn, Cd or main-group metals, DD-RSH-CAM's gap was usually wider than the measured one, in nine of them by 0.7 eV on average. So this gap may be too wide, and levels may lie nearer one edge or both than is given.", "The search can miss holes that are trapped on separate anions, and the hybrid was given a further start for them only where its notes say so, on one choice of atoms. So a state with several holes may lie lower than any here, by some tenths of an eV or more, which would move or add levels on the valence band's side."]}, "run_times": ["HSE06 single point, with a search for lower states, in our DFT code (80 atoms): 18 s on one H200.", "HSE06 relaxation, with a search for lower states, in our DFT code (80 atoms): 15 s on one H200.", "HSE06 band edges of the host in our DFT code (40 atoms): 44 s on 16 vCPUs (AMD EPYC).", "HSE06 relaxation of the host's own cell in our DFT code (40 atoms): 368 s on 8 vCPUs (Intel Xeon).", "HSE06 band edges of the host in our DFT code (40 atoms): 79 s on 8 vCPUs (AMD EPYC).", "HSE06 relaxation, with a search for lower states, in our DFT code, 16 runs (80 atoms): 632 to 6,691 s each on 8 vCPUs (AMD EPYC, Intel Xeon).", "DD-RSH-CAM single point, with a search for lower states, in our DFT code, 2 runs (80 atoms): 509 to 5,955 s each on 8 vCPUs (AMD EPYC, Intel Xeon).", "DD-RSH-CAM relaxation, with a search for lower states, in our DFT code, 17 runs (80 atoms): 453 to 14,123 s each on 8 vCPUs (AMD EPYC, Intel Xeon).", "DD-RSH-CAM band edges of the host in our DFT code, 2 runs (40 atoms): 67 to 193 s each on 16 vCPUs (AMD EPYC, Intel Xeon).", "DD-RSH-CAM relaxation of the host's own cell in our DFT code (40 atoms): 847 s on 8 vCPUs (Intel Xeon).", "HSE06 single point, with a search for lower states, in our DFT code (80 atoms): 1,299 s on 8 vCPUs (AMD EPYC).", "HSE06 single point of a reference in our DFT code, 2 runs (2 atoms): 34 to 45 s each on 8 vCPUs (AMD EPYC).", "r²SCAN single point, with a search for lower states, in our DFT code, 8 runs (80 atoms): 55 to 198 s each on 8 vCPUs (AMD EPYC, Intel Xeon).", "r²SCAN single point of a reference in our DFT code, 2 runs (2 atoms): 10 to 11 s each on 8 vCPUs (AMD EPYC).", "G₀W₀ of the host in our DFT code (40 atoms): 17 s on 16 vCPUs (AMD EPYC).", "G₀W₀ of a doped supercell in our DFT code (80 atoms): 155 s on 16 vCPUs (Intel Xeon)."]}